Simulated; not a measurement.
{"formula": "Ba8Bi10O27", "space_group": "R-3", "property": "surface energy and work function", "of": {"face": "(1 0 -1 1)", "terminations": ["Bi, with Ba at 0.35 Å beneath it as cut", "O, with Ba at 0.40 Å beneath it as cut"]}, "method": {"name": "r²SCAN on a slab", "program": "dft"}, "notes": ["The slab's two sides differ, so its energy and stress are their means, and any pair of numbers is in the order of the terminations.", "The slab is bare and stoichiometric. A learned potential (PET-OMat) chose its cut and starting positions, from which r²SCAN relaxed it, with its middle held.", "The values leave out spin–orbit coupling."], "caution": "Some of these results are doubtful; see the notes after them.", "structure": {"cell": {"a": 10.747, "c": 22.488}, "sites": [["Ba", "6c", 0, 0, 0.1622], ["Ba", "18f", 0.0035, 0.341, 0.6074], ["Bi", "3a", 0, 0, 0], ["Bi", "3b", 0, 0, 0.5], ["Bi", "6c", 0, 0, 0.3418], ["Bi", "18f", 0.0006, 0.3311, 0.4443], ["O", "9d", 0.5, 0, 0.5], ["O", "18f", 0.0126, 0.8136, 0.2928], ["O", "18f", 0.0178, 0.1701, 0.0565], ["O", "18f", 0.0266, 0.5043, 0.8423], ["O", "18f", 0.0444, 0.8784, 0.5863]], "relaxed_in": "r²SCAN", "starting_structure": "a calculated one from the Alexandria database", "slab": {"atoms": 90, "thickness_A": 17.2, "surface_cell": {"a": 9.73, "b": 9.73, "gamma": 113.0}}}, "values": {"mean_surface_energy_J_per_m2": null, "work_function_eV": null}, "ground_state": {"method": "r²SCAN", "program": "dft", "energy_above_hull_meV_per_atom": 78, "magnetic_order": "none"}, "notes_on_the_results": {"notes": ["More than 3.5 Å below the face, neighbouring atoms move 0.6 Å against each other as the slab relaxes, so it may no longer be a piece of this crystal. So its figures are unreliable, and none is given as a value.", "The cut breaks 17.2 Ba–O (2.79 to 3.23 Å) and 8.0 Bi–O (2.17 to 2.35 Å) bonds per nm², besides 2.3 Ba–O (3.60 Å) contacts, for the two new faces together.", "The remaining notes are on the crystal's structure and ground state.", "The ground state's bands, in r²SCAN, touch or overlap only slightly, and that functional can close a real gap."], "on_the_method": {"known_error": "None applies, since it gives no value."}}, "run_times": {"this_property": ["The learned potential PET-OMat, first guess at the structure, which DFT may not use (45 atoms): 15 s on 4 vCPUs (AMD EPYC).", "The learned potential PET-OMat, screening and relaxations of candidate slabs, 4 runs: from 2.4 min (at most 112 atoms, 1 face) to 16 min (at most 200 atoms, 10 faces) on 16 vCPUs (Intel Xeon), summing to 27 min.", "r²SCAN relaxation in a fixed cell, 6 runs (90 atoms, 16 k-points, cell with vacuum): from 90 s (8 steps) to 7.1 min (17 steps) on 16 vCPUs (AMD EPYC), summing to 23 min.", "r²SCAN single point, 9 runs: from 70 s to 6.6 min (both of those: 90 atoms, 36 k-points, cell with vacuum) on 16 vCPUs, summing to 33 min.", "Together these used 22 vCPU-hours.", "These runs were for 6 cuts of its faces together."]}}